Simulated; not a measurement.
{"formula": "Y2CoRhAl", "space_group": "Imm2", "property": "Bader charges", "method": {"name": "r²SCAN, with Bader's analysis of the density", "program": "our DFT code", "known_error": "In our tests on over 100 crystals, our DFT code's and VASP's mean charges of an element differed by 0.01 e in the median, and by about 0.3 e at most, in perchlorates, where our DFT code's match a calculation with all the electrons."}, "notes": ["A Bader charge is not an oxidation state: in a salt it's usually smaller, and in an alloy it also counts how the atoms share the space.", "Our own script averages the atoms' charges, and gives any maximum of the density on a bond between two like atoms of a non-metal or metalloid to those atoms.", "Electrons between the atoms, as in an electride, count as an atom's unless the density has a maximum there.", "The remaining notes are on the crystal's structure and ground state.", "r²SCAN puts the magnetic metals Cr, Fe and Co too low in energy beside many of their compounds, so one that has been made can seem unstable, most of all where that element is among its competing phases."], "caution": "The crystal's structure or ground state is in some doubt; see the notes after the results.", "structure": {"cell": {"a": 4.015, "b": 8.463, "c": 5.718}, "sites": [["Y", "4d", 0, 0.3009, 0], ["Co", "2a", 0, 0, 0.2525], ["Rh", "2a", 0, 0, 0.7368], ["Al", "2b", 0, 0.5, 0.5101]], "relaxed_in": "r²SCAN", "starting_structure": "a calculated one from the Open Quantum Materials Database"}, "values": {"mean_charges_e": {"Y": 1.56, "Co": -1.78, "Rh": -2.28, "Al": 0.94}, "mean_basin_volumes_Å3": {"Y": 16.0, "Co": 23.6, "Rh": 28.2, "Al": 13.3}}, "ground_state": {"method": "r²SCAN", "program": "our DFT code", "energy_above_hull_meV_per_atom": 38, "magnetic_order": "antiferromagnetic"}, "notes_on_the_results": {"notes": ["The remaining notes are on the crystal's structure and ground state.", "Only some starts reach its moments, and DFT often gives such a metal moments that the real one lacks, so this one's may not be real."]}, "run_times": {"this_property": ["Our DFT code, r²SCAN single point with Bader charges, 2 runs (10 atoms, 432 k-points, spin-polarised): 1.9 to 2.5 min each on 16 vCPUs (AMD EPYC)."]}}